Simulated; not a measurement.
{"formula": "Y3Sc2", "space_group": "C2/c", "property": "relaxed structure and formation energy", "method": {"name": "r²SCAN", "program": "dft", "known_error": "On alloys and other crystals with few anions or none in our tests, it missed measured formation enthalpies by 0.05 eV per atom and volumes by 1.5% on average. Its competing phases and elements may have used any of our builds. Put on one zero, their energies agreed within 0.13 meV per atom in nine of ten, but about one magnetic run in fifty ended in another state."}, "notes": ["A learned potential took the relaxation's first steps, and DFT finished it. No distortion of lower symmetry was looked for, except any that an order of spins or orbitals brings, so the crystal may be unstable against one.", "The hull is built from a list of measured and predicted phases of these elements, in the same method. Most of those were relaxed by a learned potential and then loosely by DFT, which in a few left the potential's cell as it was.", "In our tests the cohesive energies of 22 transition metals missed by 0.4 eV per atom on average, and a compound carries its elements' errors in proportion.", "The states at the Fermi level are averaged over about 0.1 eV.", "A label such as Y1 counts that element's sites, in the structure's order.", "The formation energy is relative to hcp Y (ferromagnetic in r²SCAN, unlike the real metal; the moments lower that metal by about 40 meV per Y atom) and hcp Sc (ferromagnetic in r²SCAN, unlike the real metal; the moments lower that metal by about 40 meV per Sc atom).", "Our list of phases has no other structure of this formula, so none was compared.", "r²SCAN can give a metal moments that are too large, or that the real one lacks, and can choose the wrong order."], "caution": "Some of these results are doubtful; see the notes after them.", "values": {"formation_energy_eV_per_atom": 0.039, "energy_above_hull_meV_per_atom": 39, "cohesive_energy_eV_per_atom": 4.04, "band_gap_eV": 0.0, "states_at_fermi_level_per_eV_per_atom": 0.94, "unenhanced_sommerfeld_coefficient_mJ_per_K2_per_mol_of_atoms": 2.22, "density_g_per_cm3": 3.93, "volume_Å3_per_atom": 30.11, "magnetic_order": "ferromagnetic", "kind_of_order_is_decided_in_this_method": false, "net_moment_μB_per_formula_unit": 3.35, "dimensions_of_bonding": 3, "is_polar": false, "nearest_neighbours_Å": {"Y–Sc": 3.42}, "neighbours": {"Y1": "6 Sc (2 at 3.42, 2 at 3.46 and 2 at 3.59 Å) and 6 Y (2 at 3.47, 2 at 3.49 and 2 at 3.52 Å) [anticuboctahedron]", "Y2": "6 Sc at 3.44 to 3.53 Å and 6 Y at 3.47 to 3.56 Å [anticuboctahedron]", "Sc": "9 Y at 3.42 to 3.59 Å and 3 Sc (1 at 3.46, 1 at 3.48 and 1 at 3.54 Å) [anticuboctahedron]"}, "lowest_mixture_of_other_formulas": [{"formula": "Y", "share_of_atoms": 0.6}, {"formula": "Sc", "share_of_atoms": 0.4}], "energy_above_that_mixture_meV_per_atom": 39}, "structure": {"cell": {"a": 11.853, "b": 6.056, "c": 9.02, "beta": 111.55}, "sites": [["Y", "4e", 0, 0.1805, 0.25], ["Y", "8f", 0.1942, 0.1655, 0.6493], ["Sc", "8f", 0.1017, 0.336, 0.951]], "relaxed_in": "r²SCAN", "before_relaxation": {"source": "a calculated one from the Alexandria database", "space_group": "C2/c", "cell": {"a": 11.495, "b": 6.073, "c": 8.912, "beta": 110}, "sites": [["Y", "4e", 0, 0.1793, 0.25], ["Y", "8f", 0.1933, 0.1675, 0.6493], ["Sc", "8f", 0.1025, 0.3353, 0.9511]]}}, "notes_on_the_results": {"notes": ["The relaxed crystal is itself among the listed phases, one from Alexandria.", "The magnetic order is undecided, since the lowest states are too close to rank with confidence."]}, "run_times": {"relaxation_and_ground_state": ["The learned potential PET-MAD, first guess at the structure, which DFT may not use (10 atoms): 13 s on 4 vCPUs (AMD EPYC).", "r²SCAN single point, 2 runs (10 atoms): 17 s (30 k-points, spin-polarised) and 25 s (192 k-points, light settings) on 4 vCPUs (AMD EPYC).", "r²SCAN single point, 23 runs (spin-polarised): from 15 s (10 atoms, 192 k-points, light settings) to 93 s (20 atoms, 192 k-points) on 16 vCPUs (AMD EPYC), summing to 12 min.", "r²SCAN relaxation, 3 runs (spin-polarised): from 15 s (10 atoms, 144 k-points, 5 steps) to 1.9 min (20 atoms, 72 k-points, 8 steps) on 16 vCPUs (AMD EPYC), summing to 2.9 min.", "r²SCAN single point with band energies (10 atoms, 384 k-points, bands at 219 k-points, spin-polarised): 53 s on 16 vCPUs (AMD EPYC).", "Together these used 4.4 vCPU-hours."]}}